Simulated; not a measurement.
{"formula": "Na2PdCl6", "space_group": "P2_1/c", "property": "spin–orbit splittings at the band edges", "method": {"name": "r²SCAN with spin–orbit coupling", "program": "dft", "known_error": "In our tests on 11 semiconductors with no atom heavier than tellurium, r²SCAN's split-off energies were typically 5% under the measured ones (in Carrier and Wei, arXiv:cond-mat/0403409), while its gaps are usually too narrow, and its spin splittings have had only one test against measurement (Sakano et al., arXiv:1205.3005)."}, "notes": ["The bands, and so the gap, were made self-consistent with spin–orbit coupling, with no atom moved.", "The crystal has an inversion, which with time reversal keeps every level twofold, so no band's spins are split.", "Coordinates of k are in the reciprocal axes of the conventional cell.", "The remaining notes are on the crystal's structure and ground state.", "In our tests on compounds of Rh, Ir, Pd, Pt or Au with oxygen or a halogen, the gap in r²SCAN was typically 30 to 50% narrower than HSE06's, which may itself be too wide."], "structure": {"cell": {"a": 6.515, "b": 6.824, "c": 11.304, "beta": 124.05}, "sites": [["Na", "4e", 0.2872, 0.0885, 0.7593], ["Pd", "2a", 0, 0, 0], ["Cl", "4e", 0.13, 0.0202, 0.2383], ["Cl", "4e", 0.2277, 0.7119, 0.0497], ["Cl", "4e", 0.343, 0.1854, 0.0533]], "relaxed_in": "r²SCAN", "starting_structure": "a calculated one from the Alexandria database"}, "values": {"r²SCAN_gap_without_the_coupling_eV": 1.77, "r²SCAN_gap_with_the_coupling_eV": 1.77, "valence_top_at": "zone-boundary point k = (0.5, 0, 0)", "conduction_bottom_at": "zone-boundary point k = (0.5, 0.5, −0.5)", "valence_spin_splitting_meV": 0, "valence_spin_splitting_coefficient_α_eV_Å": 0, "conduction_spin_splitting_meV": 0, "conduction_spin_splitting_coefficient_α_eV_Å": 0}, "ground_state": {"method": "r²SCAN", "program": "dft", "energy_above_hull_meV_per_atom": 0, "magnetic_order": "none"}, "notes_on_the_results": {"notes": ["Without the coupling, neither edge is a threefold level that lies clear of the other bands, so no split-off energy is given."]}, "run_times": {"this_property": ["r²SCAN+SOC single point with band energies (18 atoms, 24 k-points, with a search for the band edges over many further k-points): 27 s on 16 vCPUs (Intel Xeon)."]}}